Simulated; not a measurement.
{"formula": "Ba4Ir3O10", "space_group": "P2_1/c", "property": "magnetic ordering temperature, exchange couplings and magnons", "method": {"name": "r²SCAN linear response, with a classical Monte Carlo", "program": "The DFT code and UppASD 6.0.2"}, "notes": ["These values belong to the calculated collinear order, which may well not be the real one, and another order would have others.", "The spins are turned slightly, with all the electrons free to relax, and the energy is mapped on E = −Σ J e·e over pairs of unit vectors, so a positive J favours parallel spins.", "The model leaves out anisotropy, which can hold a collinear order against a small gain.", "The Curie–Weiss temperature is much rougher than an ordering temperature, and can have the wrong sign where couplings compete.", "A coupling's neighbours are the number of such pairs that an atom of its first site has, on average.", "An element's sites are numbered as they come in the structure.", "The values leave out spin–orbit coupling.", "The remaining notes are on the crystal's structure and ground state.", "Without a U, r²SCAN can turn an insulating oxide or halide with moments into a metal.", "r²SCAN can give a metal moments that are too large, or that the real one lacks, and can choose the wrong order."], "caution": "Some of these results are doubtful; see the notes after them.", "structure": {"cell": {"a": 7.274, "b": 13.117, "c": 5.786, "beta": 112.56}, "sites": [["Ba", "4e", 0.0833, 0.1374, 0.5354], ["Ba", "4e", 0.4843, 0.1103, 0.2381], ["Ir", "2a", 0, 0, 0], ["Ir", "4e", 0.2412, 0.6499, 0.6332], ["O", "4e", 0.0741, 0.151, 0.0224], ["O", "4e", 0.2224, 0.5256, 0.8393], ["O", "4e", 0.2114, 0.5416, 0.3662], ["O", "4e", 0.2367, 0.7273, 0.9318], ["O", "4e", 0.4695, 0.1491, 0.7296]], "relaxed_in": "r²SCAN", "starting_structure": "a measured one from the Crystallography Open Database"}, "values": {"curie_temperature_K": null, "mean_field_temperature_K": null, "curie_weiss_temperature_K": 68, "model_keeps_the_order": false, "magnon_bandwidth_meV": null, "mean_spins_with_what_they_induce_μB": {"Ir2": 0.5}, "chief_couplings": [{"pair": "Ir2–Ir2", "distance_Å": 3.91, "neighbours": 2, "J_meV": 8.6}, {"pair": "Ir2–Ir2", "distance_Å": 5.1, "neighbours": 1, "J_meV": -6.6}, {"pair": "Ir2–Ir2", "distance_Å": 5.79, "neighbours": 2, "J_meV": -0.5}, {"pair": "Ir2–Ir2", "distance_Å": 5.95, "neighbours": 1, "J_meV": 0.8}, {"pair": "Ir2–Ir2", "distance_Å": 7.8, "neighbours": 2, "J_meV": 2.9}, {"pair": "Ir2–Ir2", "distance_Å": 7.94, "neighbours": 2, "J_meV": 1.0}, {"pair": "Ir2–Ir2", "distance_Å": 9.74, "neighbours": 1, "J_meV": -1.0}]}, "measured": ["Measured: Curie-Weiss temperature -766 K (single crystal, along a, fit 100-350 K)."], "ground_state": {"method": "r²SCAN", "program": "dft", "energy_above_hull_meV_per_atom": 0, "magnetic_order": "ferromagnetic", "kind_of_order_is_decided_in_this_method": false}, "notes_on_the_results": {"notes": ["No d or f shell in it has a moment of over 0.25 μB, so the model takes the atoms with the largest moments for its spins. Such moments needn't act as rigid spins, so its temperatures may be far off.", "An oxide or a halide without a gap is often a false metal, whose couplings can be far from the real crystal's.", "In this calculation it is a metal.", "All of one atom's couplings add up to: Ir2 +17.6 meV. The model fades them out between 12 and 24 Å, and each sum is of the faded ones, though the chief couplings are given whole.", "Cooled in UppASD, the model ends in a spiral with a period of about 30 Å, 0.20 meV per spin below this order. That gain is 2.3% of the cooled state's energy. In that state the Ir2–Ir2 pairs at 5.10 Å that are parallel in this order have a mean cosine of −0.01, and the Ir2–Ir2 pairs at 7.80 Å that are parallel in this order have a mean cosine of +0.30.", "In a classical Monte Carlo (UppASD) the cooled state orders at 19 K, against 70 K in mean field. Since that state isn't the collinear order that was calculated, neither of its temperatures is given as a value. Couplings from small turns may not hold so far from the calculated order, so they suggest only that turning some spins would lower it. Moments this small change their size as they turn, which the model leaves out, so the temperatures may be wrong by a factor of two or more.", "The response is on a k-mesh of 224 points, with a smearing of 0.1 eV.", "A metal's distant couplings converge slowly. In our test on 142 metals of up to 16 atoms, by the force theorem, a k-mesh 1.5 times as fine, with the couplings faded out by 36 Å, changed the mean-field temperature by a median 1%. It changed those stiffnesses and magnon speeds that we would give as values by a median 3%, and one in ten by over 14%, and it reversed the order's stability against small turns in 9 of the metals.", "The remaining notes are on the crystal's structure and ground state.", "The magnetic order is undecided, since the lowest states are too close to rank with confidence.", "Spin–orbit coupling takes the ground state's density of states at the Fermi level from 0.24 to 0.36 per eV per atom.", "Spin–orbit coupling takes the ground state's largest spin moment from 0.21 to 0.08 μB."]}, "run_times": {"this_property": ["r²SCAN single point (34 atoms, 40 k-points, spin-polarised, light settings): 15 s on 16 vCPUs (AMD EPYC).", "r²SCAN single point with exchange couplings (34 atoms, 224 k-points, spin-polarised): 11 min on 16 vCPUs (Intel Xeon).", "UppASD, classical Heisenberg Monte Carlo temperature scan with the model's ground state (4 spins and 874 couplings per cell, supercells of some thousands of spins): 5.2 min on 2 vCPUs (AMD EPYC).", "Together these used 3.3 vCPU-hours."]}}